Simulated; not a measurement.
{"material": "amorphous Hf₉₂Ge₈ oxide", "family": "optical oxide films and glasses", "design": {"base": "Hf", "second": "Ge", "second_percent": 8, "third": null, "third_percent": 0, "fourth": null, "fourth_percent": 0}, "nominal_atomic_percent": {"Ge": 2.67, "Hf": 30.67, "O": 66.67}, "method": "One cell of this glass, which learned potentials quenched from the melt and DFT then relaxed. One cell's values scatter about the glass's. Springs kept the hot anions from pairing. So fast a quench leaves more disorder than a real glass has, and the composition may really crystallise or unmix. VASP then calculated the cells in r²SCAN+rVV10 at one k-point, without spin. A cell counts as relaxed if no force is over 0.15 eV/Å. A learned potential proposes how the ions follow a strain or a field, and directions in which it slides are pinned. That can leave one cell's modulus a fifth too high. The moduli are Voigt's averages, an upper bound. Neighbours are counted within 1.32 times the cation's usual distance to its three nearest anions, and their means are over the cations. The mean bond length averages each kind of bond's median. The formation energy is from the elements' crystals and molecules, whose runs had their own cutoff and k-meshes, with no correction. The electrons' responses are plain r²SCAN's. The spectrum is of independent electrons on a finer mesh, with the empty bands raised by HSE06's shift. Tauc's line is fitted where α is 30,000 to 200,000 per cm, and no gap is given where it ends well below the cells' lowest transitions. The index is at 633 nm, from ε∞ in a finite field, with that spectrum's dispersion.", "check_against_measurements": {"summary": "Against measurements on dense films and bulk glasses of oxides and oxynitrides, this method's mean error, and its root-mean-square error in a change, were: density 1% low and 5% (45 cases); Young's modulus 18% low and 21% (29 cases); index 1% high and 3% (34 cases); dielectric constant κ 3% low and 37% (76 cases); Tauc gap 13% low and 23% (31 cases, and 1 with no value). Over amorphous materials of all sorts, they were 1% high and 2% for 50 bond lengths, and 1% high and 13% for 53 coordination numbers. No formation energy or thermal conductivity was compared.", "properties": {"density": {"bar": "met", "least_change_taken_as_resolved": "12%"}, "Young's modulus": {"bar": "missed, with an error in a change of 21% (23% among films), against a bar of 11% and 64% for predicting no change", "least_change_taken_as_resolved": "26%"}, "refractive index": {"bar": "missed, with an error in a change of 4.1% among films, against a bar of 3.5% and 19% for predicting no change", "least_change_taken_as_resolved": "7%"}, "dielectric constant κ": {"bar": "missed, with an error in a change of 37% (45% among films), against a bar of 15% and 90% for predicting no change", "least_change_taken_as_resolved": "57%"}, "Tauc gap": {"bar": "missed, with an error in a change of 23%, against a bar of 9% and 39% for predicting no change", "least_change_taken_as_resolved": "26%"}, "mean bond length": {"bar": "missed, with an error in a change of 2.7% among films, against a bar of 2% and 22% for predicting no change", "least_change_taken_as_resolved": "4%"}, "mean coordination number": {"bar": "missed, with an error in a change of 13% (15% among films), against a bar of 10% and 69% for predicting no change", "least_change_taken_as_resolved": "17%"}}}, "atoms_in_the_cell": {"Ge": 2, "Hf": 31, "O": 66}, "density_g_per_cm3": 9.014, "youngs_modulus_gpa": 151.511, "mean_coordination": 6.273, "mean_bond_length_angstrom": 2.086, "formation_energy_ev_per_atom": -3.604, "static_dielectric_constant": 17.146, "refractive_index": 2.063, "tauc_gap_ev": 5.351, "bulk_modulus_gpa": 145.205, "shear_modulus_gpa": 57.127, "electronic_dielectric_constant": 4.134, "hse06_gap_between_levels_at_gamma_ev": 5.223, "failures": [], "structure_from_the_learned_potential": {"cubic_cell_side_angstrom": 10.782, "positions_angstrom": {"Ge": [[7.287, 1.002, 6.263], [1.868, 1.474, 3.242]], "Hf": [[4.041, 2.603, 0.756], [6.033, 2.729, 8.879], [8.206, 6.785, 9.571], [8.521, 10.724, 9.147], [2.242, 6.388, 7.2], [9.243, 3.081, 9.792], [5.439, 10.369, 0.348], [5.69, 6.839, 1.343], [10.267, 8.998, 4.037], [6.355, 9.265, 3.94], [0.37, 8.41, 10.526], [2.029, 3.707, 9.286], [9.806, 2.103, 3.872], [5.268, 8.939, 7.693], [10.226, 8.628, 7.367], [3.202, 0.717, 8.239], [2.971, 9.375, 2.208], [0.808, 1.15, 0.393], [10.556, 5.241, 4.258], [8.759, 7.295, 1.828], [4.475, 6.87, 4.676], [0.21, 1.511, 6.733], [2.504, 9.723, 5.407], [8.472, 10.667, 1.796], [4.964, 1.445, 3.499], [4.897, 4.071, 6.303], [9.993, 4.827, 7.199], [7.589, 6.916, 6.244], [7.505, 3.686, 2.117], [2.477, 5.863, 1.581], [4.904, 5.801, 9.209]], "O": [[4.756, 3.851, 10.097], [0.863, 1.292, 4.745], [5.953, 5.695, 5.547], [0.361, 3.017, 10.357], [10.023, 10.721, 7.754], [1.546, 8.98, 3.602], [4.1, 0.453, 1.585], [9.779, 6.697, 0.179], [9.968, 7.051, 3.46], [1.733, 2.311, 7.867], [7.859, 1.821, 9.007], [9.585, 0.914, 0.045], [1.078, 10.21, 10.176], [7.768, 3.458, 0.262], [9.935, 9.069, 1.287], [8.94, 1.252, 5.633], [7.302, 7.953, 0.621], [6.7, 2.527, 6.814], [1.254, 5.271, 2.989], [3.425, 5.35, 5.676], [0.46, 2.233, 2.347], [4.64, 8.665, 1.165], [10.613, 3.482, 5.461], [2.65, 1.706, 10.201], [8.82, 8.461, 5.664], [4.068, 6.305, 0.195], [4.544, 10.049, 9.276], [7.428, 5.7, 2.044], [8.817, 4.874, 8.995], [8.758, 5.418, 5.629], [1.853, 7.806, 1.065], [4.206, 9.005, 3.852], [8.219, 1.773, 2.585], [9.184, 6.842, 7.664], [6.381, 10.646, 2.381], [7.115, 10.475, 7.551], [6.767, 7.479, 8.15], [3.171, 2.556, 2.712], [5.945, 8.3, 5.771], [5.634, 2.866, 2.123], [9.281, 8.766, 9.315], [4.11, 10.24, 6.73], [0.872, 5.105, 8.41], [6.019, 4.589, 7.979], [2.532, 4.165, 0.504], [6.312, 0.386, 4.9], [4.06, 7.369, 8.139], [4.985, 2.88, 4.781], [4.387, 2.232, 7.782], [1.778, 0.084, 6.986], [6.537, 5.929, 10.353], [3.337, 4.867, 8.144], [9.93, 2.87, 7.847], [1.674, 0.17, 1.952], [5.404, 1.497, 10.402], [4.015, 6.198, 2.786], [8.208, 8.992, 3.088], [0.574, 6.052, 6.027], [0.491, 9.188, 5.765], [6.134, 7.393, 3.34], [3.194, 0.49, 4.127], [9.889, 0.049, 3.308], [9.235, 4.006, 3.23], [2.973, 7.812, 5.826], [0.994, 7.859, 8.42], [7.403, 10.386, 10.77]]}}, "structure_relaxed_by_dft": {"cubic_cell_side_angstrom": 10.745, "positions_angstrom": {"Ge": [[7.257, 0.997, 6.258], [1.856, 1.469, 3.225]], "Hf": [[4.039, 2.609, 0.77], [6.041, 2.742, 8.864], [8.175, 6.751, 9.55], [8.503, 10.678, 9.125], [2.235, 6.374, 7.171], [9.233, 3.057, 9.763], [5.426, 10.343, 0.354], [5.665, 6.804, 1.342], [10.238, 8.97, 4.0], [6.35, 9.219, 3.938], [0.382, 8.387, 10.463], [2.093, 3.688, 9.246], [9.774, 2.101, 3.865], [5.244, 8.921, 7.663], [10.161, 8.587, 7.318], [3.193, 0.708, 8.222], [2.974, 9.355, 2.204], [0.818, 1.166, 0.389], [10.527, 5.226, 4.249], [8.74, 7.274, 1.816], [4.442, 6.846, 4.653], [0.218, 1.497, 6.716], [2.482, 9.702, 5.391], [8.441, 10.641, 1.785], [4.951, 1.432, 3.498], [4.84, 4.055, 6.311], [9.966, 4.812, 7.186], [7.533, 6.857, 6.224], [7.482, 3.675, 2.109], [2.464, 5.853, 1.555], [4.905, 5.81, 9.159]], "O": [[4.696, 3.853, 10.037], [0.871, 1.268, 4.738], [5.908, 5.664, 5.525], [0.396, 3.011, 10.298], [9.981, 10.674, 7.72], [1.539, 8.937, 3.578], [4.086, 0.461, 1.584], [9.77, 6.673, 0.174], [9.929, 7.021, 3.45], [1.743, 2.297, 7.836], [7.854, 1.805, 8.956], [9.555, 0.929, 0.045], [1.084, 10.194, 10.117], [7.721, 3.425, 0.249], [9.902, 9.049, 1.267], [8.909, 1.251, 5.624], [7.279, 7.914, 0.604], [6.663, 2.523, 6.803], [1.26, 5.278, 2.983], [3.379, 5.336, 5.629], [0.447, 2.236, 2.327], [4.629, 8.635, 1.157], [10.597, 3.464, 5.442], [2.665, 1.695, 10.172], [8.748, 8.426, 5.641], [4.046, 6.29, 0.178], [4.529, 10.025, 9.249], [7.409, 5.682, 2.04], [8.803, 4.848, 8.982], [8.72, 5.379, 5.609], [1.851, 7.794, 1.042], [4.199, 8.958, 3.839], [8.173, 1.771, 2.597], [9.121, 6.802, 7.639], [6.356, 10.605, 2.381], [7.077, 10.42, 7.541], [6.694, 7.427, 8.152], [3.158, 2.556, 2.705], [5.906, 8.257, 5.759], [5.614, 2.875, 2.145], [9.241, 8.723, 9.271], [4.098, 10.223, 6.696], [0.91, 5.083, 8.377], [6.024, 4.593, 7.946], [2.521, 4.142, 0.517], [6.295, 0.38, 4.888], [4.006, 7.366, 8.114], [4.909, 2.84, 4.805], [4.365, 2.247, 7.787], [1.763, 0.061, 6.987], [6.517, 5.879, 10.336], [3.365, 4.851, 8.066], [9.916, 2.855, 7.829], [1.66, 0.163, 1.941], [5.419, 1.511, 10.386], [4.003, 6.172, 2.761], [8.192, 8.958, 3.061], [0.547, 6.066, 6.011], [0.468, 9.175, 5.732], [6.125, 7.352, 3.337], [3.184, 0.459, 4.087], [9.862, 0.061, 3.288], [9.215, 3.999, 3.215], [2.947, 7.796, 5.801], [0.971, 7.833, 8.388], [7.384, 10.336, 10.738]]}}, "run_times": ["melt and quench on the learned potential PET-MAD-S 1.6 (with VASP's single points, to correct its pressure), 6 runs (99 to 102 atoms): 4,153 to 6,294 s each on 4 vCPUs (AMD EPYC, Intel Xeon).", "r²SCAN+rVV10 relaxation in VASP, 6 runs (99 to 102 atoms): 505 to 1,261 s each on 16 vCPUs (AMD EPYC, Intel Xeon).", "r²SCAN response to a field in VASP, 4 runs (99 to 102 atoms): 2,092 to 2,580 s each on 16 vCPUs (AMD EPYC).", "r²SCAN+rVV10 force constants in VASP, 4 runs (99 to 102 atoms): 1,067 to 1,707 s each on 16 vCPUs (AMD EPYC, Intel Xeon).", "r²SCAN+rVV10 elastic constants in VASP, 6 runs (99 to 102 atoms): 1,737 to 2,545 s each on 16 vCPUs (AMD EPYC, Intel Xeon).", "HSE06 levels in VASP, 4 runs (99 to 102 atoms): 299 to 448 s each on 16 vCPUs (AMD EPYC, Intel Xeon).", "r²SCAN optical spectrum in VASP, 4 runs (99 to 102 atoms): 801 to 1,399 s each on 16 vCPUs (AMD EPYC, Intel Xeon)."]}